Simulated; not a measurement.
{"formula": "BaCa3Se4", "space_group": "P6_3/mmc", "property": "electric field gradients and quadrupole couplings", "method": {"name": "r²SCAN+rVV10", "program": "dft", "known_error": "In our tests on 74 crystals, 83 quadrupole couplings of various elements lay typically 10% from the measured ones, and within 25% four times in five, though small ones can be far off."}, "notes": ["The gradients are for atoms at rest. Vzz is the tensor's principal value of largest size. A coupling is the size of eQVzz/h, for the isotope's tabulated quadrupole moment Q (Stone, IAEA, INDC(NDS)-0833, 2021). A site's number counts its element's sites in the structure's order.", "The remaining notes are on the crystal's structure and ground state.", "The gap in r²SCAN+rVV10 is typically 20 to 30% too narrow, by our tests."], "values": {"sites": {"Ba": {"Vzz_1e21_V_per_m2": -11.6, "asymmetry": 0.0, "Vzz_axis": "along c", "isotope": "137Ba", "quadrupole_coupling_size_MHz": 66.4, "highest_NQR_line_MHz": 33.2}, "Ca1": {"Vzz_1e21_V_per_m2": 0.28, "asymmetry": 0.0, "isotope": "43Ca", "quadrupole_coupling_size_MHz": 0.272, "highest_NQR_line_MHz": 0.058}, "Ca2": {"Vzz_1e21_V_per_m2": 0.22, "asymmetry": 0.0, "isotope": "43Ca", "quadrupole_coupling_size_MHz": 0.221, "highest_NQR_line_MHz": 0.047}, "Se1": {"Vzz_1e21_V_per_m2": 0.64, "asymmetry": 0.0}, "Se2": {"Vzz_1e21_V_per_m2": -1.48, "asymmetry": 0.0}}}, "structure": {"cell": {"a": 4.267, "c": 28.421}, "sites": [["Ba", "2c", "1/3", "2/3", 0.25], ["Ca", "2a", 0, 0, 0], ["Ca", "4f", "1/3", "2/3", 0.6181], ["Se", "4e", 0, 0, 0.1768], ["Se", "4f", "1/3", "2/3", 0.0591]], "relaxed_in": "r²SCAN+rVV10", "starting_structure": "a calculated one from the Alexandria database"}, "ground_state": {"method": "r²SCAN+rVV10", "program": "dft", "energy_above_hull_meV_per_atom": 37, "magnetic_order": "none"}, "run_times": {"this_property": ["r²SCAN+rVV10 single point with electric field gradients (16 atoms, 162 k-points): 30 s on 4 vCPUs (AMD EPYC)."]}}